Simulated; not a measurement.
{"formula": "BaPr2ZnO5", "space_group": "I4/mcm", "property": "elastic stiffness", "method": {"name": "r²SCAN, from the stresses under strains of about 1% with the atoms relaxed, at 0 K", "program": "our DFT code", "known_error": "In our tests of r²SCAN on semiconductors and insulators without moments, the bulk modulus was typically 6% from the measured one (167 crystals), and the shear modulus 4%, mostly too high (57)."}, "notes": ["The constants are the independent ones, in Voigt's notation, with x along a and y in the plane of a and b.", "The first three moduli are a polycrystal's, as Hill's means of Reuss's and Voigt's bounds, and they give the sound speeds and the Debye temperature. The hydrostatic bulk modulus is a single crystal's, in the limit of zero pressure. The minimum conductivity is Cahill's estimate of what vibrations alone would carry in the same solid fully disordered, at high temperature, and isn't the crystal's.", "An elastically stable crystal can still have unstable vibrations.", "With 4f held in the core, any softening from those electrons' order or their response to a strain is left out. In our tests on 19 such crystals of trivalent lanthanides, eight of them elements, the bulk modulus was typically 4% from the measured one.", "The remaining notes are on the crystal's structure and ground state.", "Pr is calculated as trivalent, with its 4f electrons held in the core, so their moment and levels are left out. Its PAW file is pslibrary's, regenerated with an added f projector that was set by agreement with VASP.", "Pr's filled 4f level can really lie above the anions' bands, and narrow the gap greatly.", "The gap in r²SCAN is usually too narrow, unless a real 4f level lies inside it."], "structure": {"cell": {"a": 6.831, "c": 11.589}, "sites": [["Ba", "4a", 0, 0, 0.25], ["Pr", "8h", 0.1724, 0.6724, 0], ["Zn", "4b", 0, 0.5, 0.25], ["O", "4c", 0, 0, 0], ["O", "16l", 0.144, 0.644, 0.3677]], "relaxed_in": "r²SCAN", "starting_structure": "a calculated one from the Open Quantum Materials Database"}, "values": {"bulk_modulus_GPa": 125, "shear_modulus_GPa": 66.6, "young_modulus_GPa": 170, "poisson_ratio": 0.27, "elastically_stable": true, "elastic_constants_GPa": {"C11": 206, "C12": 92.0, "C13": 76.0, "C33": 227, "C44": 66.4, "C66": 70.1}, "density_g_per_cm3": 6.93, "hydrostatic_bulk_modulus_GPa": 125, "bulk_modulus_bounds_GPa": [125, 125], "shear_modulus_bounds_GPa": [66.4, 66.9], "universal_anisotropy_index": 0.04, "bulk_over_shear_modulus": 1.88, "young_moduli_along_x_y_z_GPa": [156, 156, 188], "linear_compressibilities_along_x_y_z_per_TPa": [2.69, 2.69, 2.6], "longitudinal_sound_speed_km_per_s": 5.56, "transverse_sound_speed_km_per_s": 3.1, "mean_sound_speed_km_per_s": 3.45, "debye_temperature_K": 416, "minimum_lattice_thermal_conductivity_W_per_m_K": 1.1}, "ground_state": {"method": "r²SCAN", "program": "our DFT code", "energy_above_hull_meV_per_atom": 0, "magnetic_order_without_4f_moments": "none"}, "run_times": {"this_property": ["Our DFT code, r²SCAN relaxation in a fixed cell for the elastic constants, 5 runs (18 atoms, 75 k-points): from 10 s (1 step) to 19 s (5 steps) on 16 vCPUs (AMD EPYC), summing to 70 s."]}}